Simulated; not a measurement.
{"step": "SiH2Cl2* → SiHCl2* + H*", "face": "MnP-type RhSi(011)", "about": "Part of a network of reactions for the thermal atomic layer deposition of RhSi on itself. The slab was cut from the crystal at rev-vdW-DF2's lattice (a = 5.570, b = 3.107, c = 6.393 Å), and is 7.0 Å thick, with its lowest 50% of atoms held and Si outermost. In rev-vdW-DF2 it had the lowest surface energy of 38 endings of 9 low-index faces that aren't polar, each in its smallest cell, at chemical potentials midway between those of the film's equilibria with its two neighbouring solids. In rev-vdW-DF2's tests of this slab with Cl, CO and an adatom, a finer k-mesh than the energies' moved an energy of adsorption by up to 0.02 eV (1.2%), and more held layers by 0.05 eV (3.8%), where the percentages are of those energies' mean size. The film is taken to be this form of the crystal, though it may grow in another, or be amorphous.", "method": "Plane-wave PAW DFT in our DFT code. rev-vdW-DF2 made the structures and vibrations, from starts that learned potentials proposed, and r²SCAN+rVV10, optB88-vdW and RPBE are single points on those structures. optB88-vdW is close kin to rev-vdW-DF2, so their agreement shows little, and RPBE has no dispersion, so it binds large fragments too weakly. A star marks what is adsorbed. Each fragment is alone in its cell on a clean face, where a film that grows is crowded and rough. Energies are electronic, with no zero-point energy unless they say so. The slab is Rh48Si48, with its lowest 48 atoms held, in a cell of 1.58 nm² by 25 Å, with a dipole correction. Its k-mesh is 2×2 shifted for structures and 2×2 shifted for energies, which are extrapolated from a Gaussian smearing of 0.2 eV. Each energy had a search for lower electronic states. rev-vdW-DF2's also tested for a magnet, and the other methods have spin only where it found one. Wavenumbers are with the slab held still, so by the reduced mass the stretch of a bond to one of its atoms is too low, by up to about half where that atom is much the lighter. Reactants and products are each at their lowest found, and apart, from runs that aren't among those timed here. For a metal complex that any cycle doses, a whole silane, H2, O2, O3 and N2O, that is only among the forms in which it lands from the gas. Free molecules and solids were relaxed in rev-vdW-DF2 too, in cells and meshes of their own, and each method has one cutoff for them and the slab. Atoms count as bonded within 1.22 times the sum of their covalent radii plus 0.1 Å, and hollows of different stacking aren't told apart.", "search": "The learned potential PET-MAD began 18 scans and 40 guesses with the bonds half made, and refined the lowest, which it also tried at 24 other places. Another learned potential climbed from 32 copies of the lowest tops. DFT tried 4 of the lowest paths, and a lower one may exist. Moves between sites and conformers are taken to be faster than the step. One calculator jumped between all these structures, which is the likely cause of any warning on its trajectory's energy.", "known_errors": ["Against 15 barriers of small molecules on Ru, Rh, Ir and NiAl, derived from measurements (three are those of functionals that match molecular beams, one of them RPBE), the mean absolute error was 0.41 eV (46% of the mean size) in rev-vdW-DF2, 0.50 (55%) in r²SCAN+rVV10, 0.35 (39%) in optB88-vdW and 0.16 (18%) in RPBE. On average rev-vdW-DF2 put the 7 from the gas 0.56 eV (77%) too low, the 5 splittings on the surface 0.29 eV (31%) too low and the 3 recombinations 0.28 eV (22%) too high. In rev-vdW-DF2, 29 differences between them of over 0.2 eV (0.87 on average) were 58% off, and 86% had the right sign. So rev-vdW-DF2 missed our pass mark (0.2 eV and 25%, with differences under 50% off and 85% right in sign). RPBE met it. Trends between faces are barely tested. No measured case had a halogen, a precursor or a large ligand, or was on Mo or a silicide.", "A random 162 steps were searched again on PET-MAD alone, about three times as hard and from another seed. In rev-vdW-DF2 its top was over 0.1 eV lower (about 14% of a typical barrier) in 24, and that much higher in 11. Only 10 of the lower ones were converged saddles that lead to the products, and those were at most 0.5 eV lower.", "As a test of the program alone, VASP made r²SCAN+rVV10 single points on the same structures for 1099 steps of smaller fragments without spin. Its barriers differed from our DFT code's by a mean 0.004 eV (0.6% of their mean size), and by at most 0.03."], "outcome": "The top is a saddle that was converged on DFT's forces, with a negative curvature along its mode. DFT relaxations from its two sides gave the structures before and after it. Those could stop at 0.05 eV/Å, so either may be a shelf and no true minimum.", "top_above_the_reactants_eV": {"rev-vdW-DF2": -0.01, "r²SCAN+rVV10": -0.02, "optB88-vdW": 0.06, "RPBE": 0.04, "range": "0.08 eV, of values near zero (0.08 eV without RPBE)"}, "top_above_the_free_molecule_eV": {"rev-vdW-DF2": -0.48, "r²SCAN+rVV10": -0.54, "optB88-vdW": -0.48, "RPBE": 0.26, "range": "0.80 eV, 182% of their mean size (0.06 eV without RPBE)", "signs": "differ, but only by RPBE's"}, "reaction_energy_eV": {"rev-vdW-DF2": -1.27, "r²SCAN+rVV10": -1.41, "optB88-vdW": -1.14, "RPBE": -1.03, "range": "0.38 eV, 31% of their mean size (0.27 eV without RPBE)", "signs": "agree"}, "rates": {"about": "By transition-state theory, at kT/h over the highest in free energy of the top and the two sides, with no tunnelling, diffusion or count of equivalent paths. Where two fragments meet, a constant is per site, and is to be multiplied by both coverages. The adsorbate's atoms vibrate harmonically on a rigid slab, with imaginary modes and those under 50 cm⁻¹ raised to that, which understates the entropy of what is loosely bound.", "°C": [200, 300, 400], "forward": {"rev-vdW-DF2_zero_point_change_to_the_top_eV": -0.01, "rev-vdW-DF2_prefactor_over_the_top_at_300_°C_per_s": "6.5e+11", "log10_rate_constant_per_s": {"rev-vdW-DF2": [12.0, 11.9, 11.9], "r²SCAN+rVV10": [12.1, 12.0, 12.0], "optB88-vdW": [11.2, 11.3, 11.4], "RPBE": [11.5, 11.6, 11.6], "range": [0.9, 0.7, 0.6], "range_without_RPBE": [0.9, 0.7, 0.6]}}, "backward": {"rev-vdW-DF2_zero_point_change_to_the_top_eV": 0.02, "rev-vdW-DF2_prefactor_over_the_top_at_300_°C_per_s": "1.2e+13", "log10_rate_constant_per_s": {"rev-vdW-DF2": [-0.6, 1.8, 3.5], "r²SCAN+rVV10": [-2.0, 0.7, 2.5], "optB88-vdW": [0.1, 2.3, 3.9], "RPBE": [1.5, 3.5, 4.9], "range": [3.5, 2.8, 2.4], "range_without_RPBE": [2.1, 1.6, 1.4]}}, "from_the_gas": {"about": "Of an ideal gas that is trapped at every collision, and then either leaves or takes this step, on 15 sites a nm².", "collisions_per_site_and_s_at_10_Pa": [8000.0, 7300.0, 6700.0], "log10_chance_per_collision": {"rev-vdW-DF2": [-0.1, -0.3, -0.6], "r²SCAN+rVV10": [0.0, -0.1, -0.3], "optB88-vdW": [-0.1, -0.3, -0.5], "RPBE": [-7.1, -6.4, -6.0], "range": [7.1, 6.3, 5.7], "range_without_RPBE": [0.1, 0.2, 0.3]}}}, "in_rev-vdW-DF2": {"apart": {"SiH2Cl2*": "no bond to the slab", "SiHCl2*": "Cl to 1 Si; Si to 2 Rh; H to 1 Rh", "H*": "H to 1 Si"}, "along_the_path": {"before": {"eV_against_the_top_on_the_structures_mesh": -0.02, "parting_Si2–H4_Å": 1.53, "bonded": "H to 1 Rh"}, "top": {"eV_against_the_top_on_the_structures_mesh": 0.0, "parting_Si2–H4_Å": 1.59, "bonded": "Si to 1 Rh; H to 1 Rh"}, "after": {"eV_against_the_top_on_the_structures_mesh": -0.16, "parting_Si2–H4_Å": 2.39, "bonded": "Si to 1 Rh and 1 Si; H to 1 Rh and 1 Si; Cl to 1 Si"}}, "at_the_top": {"bonds_to_the_slab_Å": {"Si2–Rh(s)": [2.79], "H4–Rh(s)": [1.74]}, "own_bonds_Å": {"Cl1–Si2": 2.07, "Si2–H3": 1.49, "Si2–H4": 1.59, "Si2–Cl5": 2.08}, "bader_charge_e": -0.07, "bader_charges_e": {"Cl1": -0.74, "Si2": 2.56, "H3": -0.62, "H4": -0.53, "Cl5": -0.74}, "work_function_eV": {"clean": 4.84, "with_it": 5.02}, "d_band_centre_of_the_bonded_atoms_when_clean_eV": -2.07, "largest_move_of_a_slab_atom_Å": 0.2, "wavenumbers_cm-1": "28i 17 32 37 96 169 210 441 458 520 695 711 1288 1556 2136", "structure_Å": "Cl1 0.00 0.00 3.58; Si2 -1.52 -0.18 2.19; H3 -1.53 -1.60 1.75; H4 -1.15 1.10 1.33; Cl5 -3.31 0.23 3.17; Rh(s) -1.67 1.01 -0.34"}}, "notes": ["SiH2Cl2* is taken as it lands from the gas, with no full bond from its Si to the slab. A form with one may be much lower, and may be the one in which it lands on another face.", "In RPBE the reactant lies above the free molecule at this structure, so that method's rates here mean little."], "run_times": ["a search for a fragment's poses with the learned potential PET-MAD (101 atoms): 708 s on 16 vCPUs (AMD EPYC).", "a search for a step's saddles with the learned potential PET-MAD (101 atoms): 1,481 s on 16 vCPUs (Intel Xeon).", "rev-vdW-DF2 search for a saddle and its ends in our DFT code, with the learned potential PET-MAD choosing the steps, 2 runs (101 atoms): 697 to 1,197 s each on 16 vCPUs (AMD EPYC, Intel Xeon).", "rev-vdW-DF2 relaxation of a slab in our DFT code (96 atoms): 34 s on 16 vCPUs (AMD EPYC).", "rev-vdW-DF2 single point on a slab in our DFT code, with a search for lower electronic states, 3 runs (96 to 101 atoms): 30 to 222 s each on 16 vCPUs (AMD EPYC).", "r²SCAN+rVV10 single point on a slab in our DFT code, with a search for lower electronic states, 2 runs (96 to 101 atoms): 138 to 232 s each on 16 vCPUs (AMD EPYC).", "optB88-vdW single point on a slab in our DFT code, with a search for lower electronic states, 2 runs (96 to 101 atoms): 26 to 34 s each on 16 vCPUs (AMD EPYC).", "RPBE single point on a slab in our DFT code, with a search for lower electronic states, 2 runs (96 to 101 atoms): 19 to 25 s each on 16 vCPUs (AMD EPYC).", "searches for saddles and their ends with a learned potential, and not DFT (101 atoms): 23 s on one shared H100.", "rev-vdW-DF2 force constants of an adsorbate by finite differences in our DFT code (101 atoms): 784 s on 16 vCPUs (Intel Xeon)."]}